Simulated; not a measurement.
{"formula": "La4CuAl3O12", "space_group": "Im-3m", "property": "phonon spectrum", "method": {"name": "harmonic phonons by finite displacements in r²SCAN", "program": "Our DFT code for the forces and phonopy 4.13 for the interpolation, with our own scripts for the force constants and sums", "known_error": "In our tests of r²SCAN, 11 of 136 crystals with a measured structure had an imaginary mode, and in 7 crystals whose lowest mode was at 20i to 73i cm⁻¹, VASP's lay within 9 cm⁻¹ of it."}, "notes": ["The force constants are from frozen waves at 5 distinct wavevectors, on a superlattice that is at least 13 Å across.", "Its magnetic state has less symmetry than its space group, as has any distortion that comes with it, which can split modes, and where it makes two kinds of one named point, the softer is listed.", "The LO–TO splitting is from Born charges and ε∞ found by perturbation theory in our DFT code with PBEsol+U, on the crystal as relaxed in PBEsol+U, with a U of 7 eV on Cu, so the longitudinal modes and the highest frequency are less sure than the rest.", "The zone's boundary is listed only where a wave doubles the cell.", "The dispersion's lines are in the reciprocal axes of the conventional cell, and run from Γ up to the wave that doubles the primitive cell. A point with * is interpolated, which is least sure for the lowest branches, and can make a real mode imaginary. At ζ = 0 the longitudinal modes have their shift for that direction. The moments make some equivalent directions unlike. Each line is only one of those, and its indices don't say which.", "A negative frequency is an imaginary one.", "The remaining notes are on the crystal's structure and ground state.", "r²SCAN can choose the wrong magnetic order, or give one to a crystal that really has none."], "caution": "Some of these results are doubtful; see the notes after them.", "structure": {"cell": {"a": 7.61}, "sites": [["La", "8c", 0.25, 0.25, 0.25], ["Cu", "2a", 0, 0, 0], ["Al", "6b", 0, 0.5, 0.5], ["O", "12d", 0.25, 0, 0.5], ["O", "12e", 0.255, 0, 0]], "relaxed_in": "r²SCAN", "starting_structure": "a calculated one from the Alexandria database"}, "values": {"has_imaginary_modes": true, "most_imaginary_frequency_cm-1": -141, "most_imaginary_at": "H", "highest_frequency_cm-1": 778, "optical_frequencies_at_gamma_cm-1": [-57, -57, -57, 80, 88, 88, 120, 120, 120, 128, 128, 128, 140, 140, 140, 256, 256, 256, 284, 284, 284, 303, 303, 303, 304, 304, 304, 323, 323, 324, 352, 352, 352, 382, 382, 382, 474, 480, 480, 480, 510, 510, 510, 511, 511, 511, 530, 530, 629, 629, 629, 656, 656, 656, 727, 735, 735], "frequencies_at_zone_boundary_cm-1": {"H": [-141, -141, -141, 88, 88, 88, 92, 92, 92, 130, 130, 130, 198, 198, 198, 199, 202, 202, 220, 220, 220, 287, 287, 287, 319, 319, 319, 321, 321, 321, 323, 323, 323, 360, 360, 360, 395, 395, 395, 447, 447, 447, 463, 463, 463, 503, 503, 574, 574, 574, 635, 635, 635, 652, 653, 653, 653, 680, 680, 778], "N": [84, 86, 98, 102, 106, 109, 111, 113, 116, 141, 141, 143, 147, 149, 161, 162, 169, 171, 183, 198, 210, 219, 231, 258, 266, 299, 301, 307, 310, 334, 338, 339, 376, 380, 380, 387, 412, 415, 430, 431, 435, 457, 460, 470, 510, 518, 519, 539, 562, 569, 569, 569, 575, 634, 649, 652, 730, 739, 759, 759]}, "dispersion_cm-1": {"(ζ, 0, 0)": {"ζ = 0": [-57, -57, -57, 0, 0, 0, 80, 88, 88, 120, 120, 120, 128, 128, 128, 140, 140, 227, 256, 256, 256, 284, 284, 291, 303, 303, 303, 304, 304, 315, 323, 323, 324, 352, 352, 352, 382, 382, 429, 474, 480, 480, 510, 510, 510, 511, 511, 511, 530, 530, 549, 629, 629, 629, 656, 656, 716, 727, 735, 735], "ζ = 1/2*": [-105, 76, 76, 84, 90, 108, 108, 110, 126, 126, 139, 139, 145, 156, 159, 166, 166, 171, 171, 240, 251, 254, 254, 284, 285, 286, 300, 307, 311, 311, 337, 340, 340, 350, 383, 383, 408, 408, 437, 437, 438, 456, 479, 482, 482, 500, 524, 555, 555, 558, 561, 589, 633, 633, 653, 654, 710, 723, 730, 767], "ζ = 1": [-141, -141, -141, 88, 88, 88, 92, 92, 92, 130, 130, 130, 198, 198, 198, 199, 202, 202, 220, 220, 220, 287, 287, 287, 319, 319, 319, 321, 321, 321, 323, 323, 323, 360, 360, 360, 395, 395, 395, 447, 447, 447, 463, 463, 463, 503, 503, 574, 574, 574, 635, 635, 635, 652, 653, 653, 653, 680, 680, 778]}, "(ζ, ζ, 0)": {"ζ = 0": [-57, -57, -57, 0, 0, 0, 80, 88, 88, 120, 120, 120, 128, 128, 128, 140, 140, 227, 256, 256, 256, 284, 284, 291, 303, 303, 303, 304, 304, 315, 323, 323, 324, 352, 352, 352, 382, 382, 429, 474, 480, 480, 510, 510, 510, 511, 511, 511, 530, 530, 549, 629, 629, 629, 656, 656, 716, 727, 735, 735], "ζ = 1/4*": [40, 57, 59, 64, 85, 94, 96, 101, 107, 119, 119, 123, 132, 134, 138, 153, 158, 223, 233, 239, 241, 242, 255, 274, 280, 281, 291, 303, 306, 326, 328, 331, 357, 368, 370, 376, 391, 400, 425, 461, 470, 470, 472, 492, 497, 516, 524, 533, 533, 538, 561, 606, 613, 632, 650, 654, 722, 736, 747, 748], "ζ = 1/2": [84, 86, 98, 102, 106, 109, 111, 113, 116, 141, 141, 143, 147, 149, 161, 162, 169, 171, 183, 198, 210, 219, 231, 258, 266, 299, 301, 307, 310, 334, 338, 339, 376, 380, 380, 387, 412, 415, 430, 431, 435, 457, 460, 470, 510, 518, 519, 539, 562, 569, 569, 569, 575, 634, 649, 652, 730, 739, 759, 759]}, "(ζ, ζ, ζ)": {"ζ = 0": [-57, -57, -57, 0, 0, 0, 80, 88, 88, 120, 120, 120, 128, 128, 128, 140, 140, 227, 256, 256, 256, 284, 284, 291, 303, 303, 303, 304, 304, 315, 323, 323, 324, 352, 352, 352, 382, 382, 429, 474, 480, 480, 510, 510, 510, 511, 511, 511, 530, 530, 549, 629, 629, 629, 656, 656, 716, 727, 735, 735], "ζ = 1/2*": [104, 104, 104, 106, 106, 106, 113, 113, 135, 135, 135, 137, 157, 157, 157, 168, 168, 169, 170, 170, 170, 195, 195, 213, 299, 299, 299, 346, 346, 346, 364, 365, 365, 371, 390, 390, 390, 390, 390, 449, 449, 449, 469, 469, 523, 524, 524, 565, 565, 565, 567, 567, 567, 568, 649, 649, 757, 757, 757, 764], "ζ = 1": [-141, -141, -141, 88, 88, 88, 92, 92, 92, 130, 130, 130, 198, 198, 198, 199, 202, 202, 220, 220, 220, 287, 287, 287, 319, 319, 319, 321, 321, 321, 323, 323, 323, 360, 360, 360, 395, 395, 395, 447, 447, 447, 463, 463, 463, 503, 503, 574, 574, 574, 635, 635, 635, 652, 653, 653, 653, 680, 680, 778]}}, "density_of_states": {"bin_width_cm-1": 40, "percent_of_modes": [0, 2, 12, 9, 6, 5, 5, 6, 7, 6, 6, 6, 4, 6, 4, 3, 3, 1, 5, 1], "percent_imaginary": 1.3}, "mean_frequency_cm-1": null, "zero_point_energy_meV_per_atom": null, "vibrational_entropy_J_per_K_mol_atoms": null, "isochoric_heat_capacity_J_per_K_mol_atoms": null}, "ground_state": {"method": "r²SCAN", "program": "our DFT code", "energy_above_hull_meV_per_atom": 37, "magnetic_order": "antiferromagnetic"}, "notes_on_the_results": {"notes": ["There are imaginary modes at 2 of the 5 wavevectors that were calculated. The lowest calculated mode is 141i cm⁻¹ at H. It has 100% of its kinetic energy on O. O moves furthest. So the crystal would distort at 0 K, unless zero-point motion prevents it. Heat can make such a structure stable, which harmonic phonons can't show.", "The optical frequencies at Γ are without the shift of the longitudinal modes, which takes none above the highest.", "The sums over the modes don't count as values, since they need every mode to be real. With every imaginary mode, which is 1.3% of all, taken as a real one of the same size, the sums over the zone give a mean frequency of 349 cm⁻¹, a zero-point energy of 64.9 meV per atom, and at 298 K an entropy of 20.4 and a heat capacity of 19.2 J/(K·mol of atoms).", "The forces are those of its calculated antiferromagnetic order at 0 K.", "The remaining notes are on the crystal's structure and ground state.", "Without a U, the gap in r²SCAN of a compound with moments on an open d shell can be several times too narrow."]}, "run_times": {"this_property": ["Our DFT code, r²SCAN single point, 87 runs (spin-polarised): from 17 s (40 atoms, 64 k-points) to 2.5 min (80 atoms, 32 k-points) on 16 vCPUs, summing to 1.7 h.", "Our DFT code, PBEsol+U single point (40 atoms, 32 k-points, spin-polarised): 37 s on 4 vCPUs (Intel Xeon).", "Our DFT code, PBEsol+U single point (40 atoms, 96 k-points, spin-polarised): 10 s on 16 vCPUs (AMD EPYC).", "Our DFT code, PBEsol+U relaxation (40 atoms, 32 k-points, spin-polarised, 5 steps): 11 s on 16 vCPUs (AMD EPYC).", "Our DFT code, PBEsol+U single point with band energies, 2 runs (40 atoms, 96 k-points, spin-polarised): 29 s (bands at 55 k-points) and 29 s (bands at 46 k-points) on 16 vCPUs (AMD EPYC).", "Our DFT code, PBEsol+U DFPT permittivity and Born charges with their ground state (40 atoms, 48 k-points, further k-points of its own for the field's response, spin-polarised): 93 s on 16 vCPUs (AMD EPYC).", "phonopy, phonon spectrum and thermal properties from given force constants (20 atoms): 6 s on 4 vCPUs (AMD EPYC).", "phonopy, phonon density of states from given force constants (20 atoms): 3 s on 4 vCPUs (AMD EPYC).", "phonopy, phonon dispersion from given force constants (20 atoms): 2 s on 4 vCPUs (AMD EPYC).", "Together these used 28 vCPU-hours."]}}